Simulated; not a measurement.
{"formula": "LaFe12B6", "space_group": "R-3m", "property": "surface energy and work function", "of": {"face": "(1 0 -1 1)", "terminations": ["La, with 2 Fe at 0.72 Å beneath it as cut", "2 Fe, with Fe at 0.32 Å beneath it as cut"]}, "method": {"name": "r²SCAN on a slab", "program": "dft", "known_error": "In our r²SCAN tests on four faces of Fe and Ni, work functions were 0.25 to 1.0 eV too low, and Fe's mean surface energy matched measurement; other magnets' are untested."}, "notes": ["The slab was started in the crystal's magnetic order, and no other was tried at the face.", "The surface stress is rough: in our test on one face of a metal, it went from 0.8 to 1.9 N/m with the mesh and the thickness.", "The moments are sizes, for each element's outermost atoms, however deep those lie. Each is within a sphere whose radius is about 0.4 of its atom's shortest bond, so a change in that bond at the face changes the value by that alone.", "The cut breaks 24.7 Fe–Fe (2.48 to 2.63 Å), 24.7 La–Fe (3.13 to 3.31 Å), 11.0 Fe–B (2.06 Å) and 8.2 La–B (3.07 Å) bonds per nm², for the two new faces together.", "The slab's two sides differ, so its energy and stress are their means, and any pair of numbers is in the order of the terminations.", "The slab is bare and stoichiometric. A learned potential (PET-OMat) chose its cut and starting positions, from which r²SCAN relaxed it, with its middle held. A reconstruction may have been missed, and no other thickness was tried.", "The remaining notes are on the crystal's structure and ground state.", "r²SCAN puts the magnetic metals Cr, Fe and Co too low in energy beside many of their compounds, so one that has been made can seem unstable, most of all where that element is among its competing phases.", "r²SCAN can give a metal moments that are too large, or that the real one lacks, and can choose the wrong order."], "caution": "Some of these results are doubtful; see the notes after them.", "values": {"mean_surface_energy_J_per_m2": 2.15, "work_function_eV": [2.59, 4.08], "mean_tensile_surface_stress_averaged_over_directions_N_per_m": 0.5, "outer_atoms_move_out_from_slab_middle_A": [{"La": -0.07}, {"Fe": -0.23}], "moment_within_spheres_of_topmost_atoms_μB": [{"Fe": 2.16}, {"Fe": 2.42}], "their_moment_within_spheres_in_the_crystal_μB": [{"Fe": 1.97}, {"Fe": 1.97}]}, "structure": {"cell": {"a": 9.696, "c": 7.5}, "sites": [["La", "3a", 0, 0, 0], ["Fe", "18g", 0.3719, 0, 0.5], ["Fe", "18h", 0.0898, 0.9102, 0.3658], ["B", "18h", 0.1517, 0.8483, 0.6163]], "relaxed_in": "r²SCAN", "starting_structure": "a calculated one from the Materials Project", "slab": {"atoms": 38, "thickness_A": 11.2, "surface_cell": {"a": 6.13, "b": 6.13, "gamma": 104.5}}}, "ground_state": {"method": "r²SCAN", "program": "dft", "energy_above_hull_meV_per_atom": 78, "magnetic_order": "ferromagnetic"}, "notes_on_the_results": {"notes": ["Another cut of this face, which the learned potential puts about as low or lower, wasn't calculated to the end or failed a check."]}, "run_times": {"this_property": ["The learned potential PET-OMat, first guess at the structure, which DFT may not use (19 atoms): 8 s on 4 vCPUs (AMD EPYC).", "The learned potential PET-OMat, screening and relaxations of candidate slabs, 4 runs: from 54 s (at most 96 atoms, 1 face) to 3.6 min (at most 96 atoms, 10 faces) on 16 vCPUs, summing to 8.8 min.", "r²SCAN relaxation in a fixed cell, 4 runs (spin-polarised, cell with vacuum): from 4.0 min (57 atoms, 25 k-points, 6 steps) to 11 min (76 atoms, 20 k-points, 8 steps) on 16 vCPUs, summing to 30 min.", "r²SCAN single point, 8 runs (spin-polarised): from 1.8 min (19 atoms, 972 k-points) to 7.0 min (76 atoms, 48 k-points, cell with vacuum) on 16 vCPUs, summing to 33 min.", "Together these used 19 vCPU-hours.", "These runs were for 4 cuts of its faces together."]}}